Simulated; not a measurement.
{"formula": "BaAg2SiTe2Se2", "space_group": "C2", "property": "lattice thermal conductivity", "of": {"temperature_K": 600}, "method": {"name": "the phonons' Boltzmann equation with three-phonon, four-phonon and isotope scattering, and wave-like tunnelling between branches, on forces from r²SCAN+rVV10", "program": "The DFT code, phono3py 4.13 and FourPhonon 1.3, with our own scripts for the force constants", "known_error": "In our tests near 300 K, some in PBEsol, crystals that were too anharmonic for this method or had imaginary modes came out at 0.3 to 4 times the measured value."}, "notes": ["Te and Se are ordered here on sites with like surroundings, over which a real sample may mix them at random. The conductivity is the ordered model's. Scattering by disorder is left out, so the disordered alloy's may be several times lower, above all where it mixes unlike masses.", "Wavevectors q are in the reciprocal axes of the conventional cell.", "The values leave out spin–orbit coupling.", "The remaining notes are on the crystal's structure and ground state.", "r²SCAN+rVV10 puts Cu's and Ag's filled d levels too high, so such a compound's gap is typically 0.6 to 1.1 eV too narrow, and can close."], "caution": "Some of these results are doubtful; see the notes after them.", "structure": {"cell": {"a": 11.033, "b": 7.252, "c": 7.375, "beta": 129.48}, "sites": [["Ag", "4c", 0.1809, 0, 0.6712], ["Ba", "2a", 0, 0.0465, 0], ["Si", "2b", 0, 0.4889, 0.5], ["Te", "4c", 0.1448, 0.6968, 0.8532], ["Se", "4c", 0.1678, 0.3163, 0.4889]], "relaxed_in": "r²SCAN+rVV10", "starting_structure": "a calculated one from the Open Quantum Materials Database"}, "values": {"conductivity_W_per_m_K": null}, "ground_state": {"method": "r²SCAN+rVV10", "program": "dft", "energy_above_hull_meV_per_atom": 47, "magnetic_order": "none"}, "notes_on_the_results": {"notes": ["The conductivity isn't settled, since in displacements as large as thermal motion's at 600 K the cubic forces are 30.7% of the harmonic ones, and we trust force constants of the lattice at rest only up to 30%. The fitted force constants give no imaginary phonon.", "Its phonons' widths are on average 39.6% of their frequencies, counting none as over 100%, where we trust this perturbation theory only up to 8%. Without four-phonon scattering, whose calculated rates are unsure once they are so high, the mean width would be 14.4%. The solution itself came to 0.25 W/(m K), as a mean over directions. That and the figures below may be far off, and count as no values. In our tests, crystals that were too anharmonic mostly came out at 0.4 to 0.9 times their measured conductivities, but CuI at 4 times. The force constants were fitted to the forces in 178 randomly displaced supercells, with Born charges found by perturbation theory with r²SCAN.", "By direction, the solution came to 0.22 W/(m K) along a, 0.33 along b and 0.23 along c, and its principal values are 0.19, 0.23 and 0.33. The lowest lies 22° from the normal to b and c.", "The heat capacity is 1.44 MJ/(m³ K). In displacements as large as classical thermal motion's, the cubic forces are 31% of the harmonic ones. The strongest bonds set that figure, which says little of a loosely held atom. Over all the modes, most of which carry little heat, the phonons' widths are on average 39.6% of their frequencies, and would be 14.4% without four-phonon scattering. Four-phonon collisions make 42% of the scattering of those that carry the heat.", "Half of the heat is carried by phonons below 22 cm⁻¹, and nine tenths below 114, in a spectrum that reaches 421 and whose widest gap runs from 194 to 352. Half is carried by free paths of over 1.9 nm, in modes that hold 0.63% of the heat capacity. Half is carried by phonons that are faster than 1.4 km/s, and half by those that live longer than 1.3 ps. These medians follow whichever modes still carry the heat, so more scattering can raise them.", "By frequency, in steps of 20 cm⁻¹ from zero, the shares of the heat are 44, 20, 6, 7, 7, 8 and 4%, with 4% above 140. By branch, counted from the lowest at each wavevector, the first 6 carry 20, 26, 17, 1, 1 and 1%, and the other 18 together 34%.", "These are the 8 modes with the largest shares of the heat on this mesh of 1,386 wavevectors, each with its number of equivalent wavevectors, its frequency, speed and lifetime, and their joint share: branch 3 at q = (0, 1/11, 0), ×2, 16 cm⁻¹, 3.6 km/s, 6.0 ps, 4.2%; branch 2 at q = (1/7, 0, 0), ×2, 9 cm⁻¹, 1.6 km/s, 14 ps, 2.6%; branch 3 at q = (1/7, 1/11, −1/9), ×4, 22 cm⁻¹, 3.1 km/s, 2.1 ps, 2.4%; branch 3 at q = (1/7, 1/11, 0), ×4, 21 cm⁻¹, 2.9 km/s, 2.1 ps, 2.1%; branch 3 at q = (1/7, 0, 0), ×2, 15 cm⁻¹, 2.5 km/s, 4.3 ps, 2.0%; branch 2 at q = (0, 1/11, 0), ×2, 8 cm⁻¹, 1.8 km/s, 11 ps, 1.9%; branch 2 at q = (1/7, 1/11, 0), ×4, 12 cm⁻¹, 1.7 km/s, 5.5 ps, 1.8%; branch 2 at q = (1/7, 1/11, −1/9), ×4, 11 cm⁻¹, 1.7 km/s, 5.6 ps, 1.8%. The modes nearest Γ also stand for the longer waves that the mesh misses, so their shares, and those of the lowest frequencies, depend on the mesh. The four-phonon rates are sampled at random, so the lifetime and share of a mode that is scattered mostly that way can be far off.", "It would be 29% higher without four-phonon scattering, the same with one isotope of each element, and the same by relaxation times. Tunnelling between modes gives 72% of it, or 0.18 W/(m K), which is left out of the shares of the heat above. Our own correction for the longest sound waves, which phono3py's mesh samples poorly, gives 4% of the conductivity. In grains of 100 nm, whose walls scatter every phonon, it is 0.25 W/(m K), or 100% as much. That includes 0.18 W/(m K) of tunnelling, which was calculated again with the walls' scattering added to the modes' widths. Of the heat in those grains, tunnelling aside, half is carried below 23 cm⁻¹ and nine tenths below 115, and the lowest three branches carry 61%. With tunnelling, the conductivity within such a grain is 0.22 W/(m K) along a, 0.33 along b and 0.23 along c. Tunnelling isn't calculated again for the mean values without four-phonon scattering and with one isotope of each element, but is held at 0.18 W/(m K).", "By the fitted force constants, the lowest optical mode at Γ is 33 cm⁻¹, with 33% of its kinetic energy on Ba, 32% on Ag, 22% on Te and 12% on Se; and the lowest mode of the waves that double the cell, at q = (1/2, 1/2, 1/2), is 23 cm⁻¹, with 66% of its kinetic energy on Ag and 21% on Te. Under 40 cm⁻¹ the fit can be off by tens of cm⁻¹, and can hide a weak instability. A mode can be low because its atoms are heavy, so these shares needn't show which atom is held most loosely.", "At 600 K its phonons are strongly damped. Heat then also shifts their frequencies, which is left out, and can change the value by a third or more.", "A separate calculation of its harmonic spectrum, by frozen waves, found no imaginary mode at its own wavevectors."]}, "run_times": {"this_property": ["Drawing of randomly displaced supercells: 1 s on 4 vCPUs (AMD EPYC).", "r²SCAN+rVV10 single point, 182 runs: from 11 s (24 atoms, 32 k-points) to 47 s (40 atoms, 40 k-points) on 16 vCPUs, summing to 67 min.", "r²SCAN DFPT permittivity and Born charges with their ground state (8 atoms, 180 k-points, further k-points of its own for the field's response): 1.7 min on 16 vCPUs (AMD EPYC).", "phono3py and FourPhonon, phonon Boltzmann transport with three-phonon scattering and randomly sampled four-phonon processes, after a fit of force constants to given forces (8 atoms, 1,386 three-phonon q-points): 5.9 min on 16 vCPUs (AMD EPYC).", "Together these used 20 vCPU-hours."]}}